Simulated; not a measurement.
{"formula": "Sc2CoAl4Ge2", "space_group": "I4/mmm", "property": "surface energy and work function", "of": {"face": "(1 0 3)", "termination": "Sc, with Al at 0.52 Å beneath it as cut"}, "method": {"name": "r²SCAN on a slab", "program": "dft", "known_error": "In our r²SCAN tests, work functions were 0.2 eV too low on average and up to 0.7 (37 faces of 16 crystals), and five elements' mean surface energies within 21% of measurement; compounds' are untested."}, "notes": ["The slab has no spin, so any moment that Co would take up at the face is left out.", "The surface stress is rough: in our test on one face of a metal, it went from 0.8 to 1.9 N/m with the mesh and the thickness.", "The slab is bare and stoichiometric. A learned potential (PET-OMat) chose its cut and starting positions, from which r²SCAN relaxed it. A reconstruction may have been missed, and no other thickness was tried."], "structure": {"cell": {"a": 4.014, "c": 18.774}, "sites": [["Sc", "4e", 0, 0, 0.1841], ["Co", "2a", 0, 0, 0], ["Al", "8g", 0, 0.5, 0.0683], ["Ge", "4e", 0, 0, 0.3306]], "relaxed_in": "r²SCAN", "starting_structure": "a calculated one, made by putting other elements into a structure from the Materials Project or the Crystallography Open Database and relaxing it with the learned potential PET-OMat", "slab": {"atoms": 36, "thickness_A": 13.5, "surface_cell": {"a": 4.01, "b": 11.33, "gamma": 100.2}}}, "values": {"surface_energy_J_per_m2": 1.63, "work_function_eV": 3.32, "tensile_surface_stress_averaged_over_directions_N_per_m": 0.4, "outer_atoms_move_out_from_slab_middle_A": {"Sc": -0.45}}, "ground_state": {"method": "r²SCAN", "program": "dft", "energy_above_hull_meV_per_atom": 0, "magnetic_order": "none"}, "notes_on_the_results": {"notes": ["The cut breaks 13.4 Sc–Al (2.96 Å), 11.2 Al–Al (2.57 to 2.84 Å), 8.9 Sc–Ge (2.85 Å), 4.5 Al–Ge (2.76 Å) and 4.5 Co–Al (2.38 Å) bonds per nm², for the two new faces together."]}, "run_times": {"this_property": ["The learned potential PET-OMat, first guess at the structure, which DFT may not use (9 atoms): 8 s on 4 vCPUs (AMD EPYC).", "The learned potential PET-OMat, screening and relaxations of candidate slabs, 3 runs (at most 112 atoms): from 44 s (1 face) to 3.6 min (13 faces) on 16 vCPUs (AMD EPYC), summing to 5.2 min.", "r²SCAN relaxation in a fixed cell, 3 runs (cell with vacuum): from 10 s (18 atoms, 81 k-points, 4 steps) to 53 s (36 atoms, 36 k-points, 5 steps) on 16 vCPUs, summing to 1.7 min.", "r²SCAN single point, 3 runs (cell with vacuum): from 15 s (18 atoms, 196 k-points) to 60 s (36 atoms, 70 k-points) on 16 vCPUs (AMD EPYC), summing to 1.9 min.", "r²SCAN single point, 3 runs (9 atoms): from 43 s (1,372 k-points) to 86 s (1,400 k-points) on 4 vCPUs (AMD EPYC), summing to 3.6 min.", "Together these used 2.6 vCPU-hours.", "These runs were for 3 cuts of its faces together."]}}